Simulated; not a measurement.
{"formula": "FeVO4", "space_group": "Imma", "property": "effective masses", "method": {"name": "r²SCAN+U without spin–orbit coupling or phonons, as the bare bands' conductivity masses, averaged over each edge's carriers at 300 K", "program": "The DFT code and BoltzTraP2 26.3.1", "known_error": "We have no test on magnets, whose masses depend strongly on the functional and the U."}, "notes": ["A carrier's mass is the harmonic mean over directions.", "The distance to the next band is the least at one k-point, among the states within 0.1 eV of the edge.", "The moments are held in their order, which a real crystal may have lost at 300 K. Another order, even of nearly the same energy, can halve or double a heavy mass.", "These masses can depend strongly on the U, and with the same U two codes differed by a quarter in one of our tests. Real carriers in such a crystal may hop as small polarons, which are left out.", "Coordinates of k are in the reciprocal axes of the conventional cell.", "The remaining notes are on the crystal's structure and ground state.", "In our tests on oxides, the gap in r²SCAN with a U missed measured ones by 0.5 eV on average, and was about as often too wide as too narrow.", "r²SCAN+U can choose the wrong magnetic order, or give one to a crystal that really has none."], "caution": "The crystal's structure or ground state is in some doubt; see the notes after the results.", "structure": {"cell": {"a": 6.064, "b": 6.099, "c": 6.791}, "sites": [["Fe", "4c", 0.25, 0.25, 0.25], ["V", "4e", 0, 0.25, 0.7016], ["O", "8h", 0, 0.0393, 0.2278], ["O", "8i", 0.2208, 0.25, 0.5519]], "relaxed_in": "r²SCAN+U (U = 2.5 eV on Fe and 1 eV on V)", "starting_structure": "a calculated one from the Alexandria database"}, "values": {"electron_mass_mₑ": 1.6, "electron_masses_by_direction_mₑ": {"along a": 1.1, "along c": 1.9, "along b": 2.0}, "electron_density_of_states_mass_mₑ": 1.8, "effective_density_of_conduction_states_at_300_K_per_cm3": 5.9e+19, "conduction_bottom_at": "zone-boundary point k = (0, 0, 1)", "distance_to_the_next_conduction_band_of_its_spin_eV": 0.47, "hole_mass_mₑ": 3.0, "hole_masses_by_direction_mₑ": {"along a": 2.1, "along c": 3.6, "along b": 3.8}, "hole_density_of_states_mass_mₑ": 6.6, "effective_density_of_valence_states_at_300_K_per_cm3": 4.2e+20, "valence_top_at": "near k = (0, 0.22, 0)", "distance_to_the_next_valence_band_of_its_spin_eV": 0.27}, "ground_state": {"method": "r²SCAN+U", "program": "dft", "energy_above_hull_meV_per_atom": 38, "magnetic_order": "antiferromagnetic"}, "notes_on_the_results": {"notes": ["The remaining notes are on the crystal's structure and ground state.", "Another structure of this formula, a measured one (COD 1525160) in space group P-1, lies 38 meV per atom below the crystal."]}, "run_times": {"this_property": ["r²SCAN+U single point with band energies, 6 runs (12 atoms, 288 k-points, spin-polarised): from 14 s (bands at 1 k-point) to 55 s (bands at 265 k-points) on 16 vCPUs (Intel Xeon), summing to 2.8 min.", "BoltzTraP2, band interpolation and Boltzmann transport (12 atoms, 10 bands, 645 irreducible k-points): 11 s on 4 vCPUs (AMD EPYC).", "Together these used 45 vCPU-minutes."]}}